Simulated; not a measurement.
{"material": "amorphous B₂O₃ on SiGe", "family": "amorphous insulators on silicon, germanium and other cubic channels", "design": {"channel": "SiGe", "host": "B", "guest": null, "share": 0.3, "nitrogen": 0}, "what": "one periodic stack of amorphous B₂O₃ and SiGe(001), with two interfaces", "formula": "B60Ge44O106Si44", "method": "A stack is periodic, with two abrupt interfaces on SiGe(001), and has no native oxide, interlayer, hydrogen or fixed charge. The insulator has just enough extra anions to take the electrons of the faces' cut bonds. The channel is an unstrained, ordered cell of eight atoms, and not a random alloy. The insulator was melted and quenched between the faces by the learned potential PET-MAD, with every mass set to 25 u, under restraints that keep the channel whole, its back bonds free of anions, the anions apart and the film unpolarised. Then r²SCAN relaxed it for up to about eight steps at one k-point, with the channel's inner planes held, and lined up the two sides by the potentials at their atoms. The insulator's edges are medians over 6 cells of the glass alone, which PET-MAD quenched and r²SCAN relaxed. They are from PBE0 with 1/ε∞ of exact exchange, in one snapshot of PET-MAD's zero-point and 300 K vibrations. The channel's edges are HSE06's at r²SCAN's lattice, with the valence edge raised as spin–orbit coupling raises r²SCAN's. The code is our DFT code, but for the channel's lattice and spin–orbit shift and the glass's ε∞, which are VASP's.", "check_against_measurements": {"summary": "This method failed its check, against internal photoemission from one group on 12 channels and photoemission from seven groups on silicon. Between channels, a change in the insulator's conduction edge over the channel's valence edge was 0.68 eV off (root mean square), where 0.5 was allowed and predicting no change gives 0.70. A change of insulator was 0.69 eV off for electrons, against 0.64, and 0.87 for holes, against 0.92. Without silica, both were about twice as far off as predicting no change. Against internal photoemission, the conduction edges of insulators other than silica lay 0.5 eV too low on silicon, on average, and 0.5 eV too high on germanium. Barriers for holes were 0.7 eV too high on average, and Al₂O₃'s and HfO₂'s on silicon 0.9 to 2.3 eV too high. Nine of the alloy channels weren't compared, SiGe among them. The channel's gap, which the barrier for electrons subtracts, is unchecked, as are the density, the permittivity and the bonds.", "properties": {}}, "caveats": ["The potential feels no long-range field, and it sets where the ions near the interface end up, and so the interface's dipole. Melting eight pairs again in r²SCAN moved their mean barriers by up to 0.7 eV, and the standard errors leave that out.", "A stack has a gap if r²SCAN gives it over 0.3 eV at its one k-point. The others are averaged in, and the mean is unsound if they are the majority.", "By our own rule, a cell is partly crystallised if its cations' strongest Bragg peak is over half a perfect crystal's. Glassy ones have 0.15 to 0.4 of it, and some lie between.", "The hybrid's gaps of these glasses can miss those of real films by about 2 eV either way. Silica's is 9.9 eV against a measured 8.9 (Afanas'ev and Stesmans, 2000)."], "this_stack": {"electron_barrier_ev": 4.588, "hole_barrier_ev": 4.915, "r2scan_gap_at_one_k_point_ev": 0.587}, "mean_of_all_stacks": {"electron_barrier_ev": 4.162, "hole_barrier_ev": 5.341, "percent_with_a_gap": 90.0}, "partly_crystallised": false, "strongest_bragg_peak_of_the_cations": 0.115, "mean_atom_of_the_channel_faces": {"bonds_to_insulator_anions": 2.0, "bonds_to_insulator_cations": 0.0, "bonds_along_the_face": 0.0, "share_with_under_four_bonds": 0.062}, "largest_force_left_ev_angstrom": 0.144, "quench_ps": 14.1, "structure_from_learned_potential": {"lattice_angstrom": [[11.106, 0.0, 0.0], [0.0, 11.106, 0.0], [0.0, 0.0, 33.527]], "sites_fractional": [["Si", 0.09, 0.0007, 0.4345], ["Ge", 0.2149, 0.2317, 0.4071], ["Si", 0.0234, 0.5127, 0.4156], ["Ge", 0.2401, 0.713, 0.4115], ["Si", 0.5266, 0.0043, 0.4135], ["Ge", 0.727, 0.2199, 0.4104], ["Si", 0.5274, 0.5105, 0.4131], ["Ge", 0.7309, 0.7375, 0.4208], ["Si", 0.1109, 0.3773, 0.3688], ["Ge", 0.3785, 0.116, 0.3751], ["Si", 0.1254, 0.8724, 0.3782], ["Ge", 0.3861, 0.6111, 0.3705], ["Si", 0.6213, 0.3692, 0.3712], ["Ge", 0.8883, 0.1071, 0.375], ["Si", 0.6255, 0.8679, 0.371], ["Ge", 0.8757, 0.6237, 0.3773], ["Si", 0.9933, 0.2445, 0.3308], ["Ge", 0.2462, 0.9956, 0.3331], ["Si", 0.9998, 0.7504, 0.3347], ["Ge", 0.246, 0.4973, 0.3303], ["Si", 0.4967, 0.2458, 0.3318], ["Ge", 0.7479, 0.9989, 0.3312], ["Si", 0.5004, 0.7478, 0.3309], ["Ge", 0.7498, 0.4993, 0.3325], ["Si", 0.1223, 0.125, 0.2899], ["Ge", 0.3778, 0.375, 0.2899], ["Si", 0.1223, 0.625, 0.2899], ["Ge", 0.3778, 0.875, 0.2899], ["Si", 0.6223, 0.125, 0.2899], ["Ge", 0.8778, 0.375, 0.2899], ["Si", 0.6223, 0.625, 0.2899], ["Ge", 0.8778, 0.875, 0.2899], ["Si", 0.0027, 0.0, 0.2484], ["Ge", 0.2472, 0.25, 0.2484], ["Si", 0.0027, 0.5, 0.2484], ["Ge", 0.2472, 0.75, 0.2484], ["Si", 0.5027, 0.0, 0.2484], ["Ge", 0.7472, 0.25, 0.2484], ["Si", 0.5027, 0.5, 0.2484], ["Ge", 0.7472, 0.75, 0.2484], ["Si", 0.1223, 0.375, 0.207], ["Ge", 0.3778, 0.125, 0.207], ["Si", 0.1223, 0.875, 0.207], ["Ge", 0.3778, 0.625, 0.207], ["Si", 0.6223, 0.375, 0.207], ["Ge", 0.8778, 0.125, 0.207], ["Si", 0.6223, 0.875, 0.207], ["Ge", 0.8778, 0.625, 0.207], ["Si", 0.0027, 0.25, 0.1656], ["Ge", 0.2472, 0.0, 0.1656], ["Si", 0.0027, 0.75, 0.1656], ["Ge", 0.2472, 0.5, 0.1656], ["Si", 0.5027, 0.25, 0.1656], ["Ge", 0.7472, 0.0, 0.1656], ["Si", 0.5027, 0.75, 0.1656], ["Ge", 0.7472, 0.5, 0.1656], ["Si", 0.1223, 0.125, 0.1242], ["Ge", 0.3778, 0.375, 0.1242], ["Si", 0.1223, 0.625, 0.1242], ["Ge", 0.3778, 0.875, 0.1242], ["Si", 0.6223, 0.125, 0.1242], ["Ge", 0.8778, 0.375, 0.1242], ["Si", 0.6223, 0.625, 0.1242], ["Ge", 0.8778, 0.875, 0.1242], ["Si", 0.0059, 0.9951, 0.0816], ["Ge", 0.2571, 0.2399, 0.0826], ["Si", 0.0002, 0.4987, 0.0837], ["Ge", 0.2481, 0.7528, 0.0838], ["Si", 0.5018, 0.0048, 0.0807], ["Ge", 0.7438, 0.2514, 0.0823], ["Si", 0.5051, 0.498, 0.0873], ["Ge", 0.7568, 0.7417, 0.082], ["Si", 0.1232, 0.3683, 0.048], ["Ge", 0.3894, 0.1327, 0.033], ["Si", 0.1272, 0.8659, 0.0383], ["Ge", 0.3877, 0.626, 0.0495], ["Si", 0.6109, 0.379, 0.0435], ["Ge", 0.8833, 0.1329, 0.0432], ["Si", 0.6238, 0.8693, 0.0448], ["Ge", 0.8893, 0.617, 0.0367], ["Si", 0.0276, 0.2387, 0.0042], ["Ge", 0.2317, 0.0169, 0.9967], ["Si", 0.0595, 0.6991, 0.9977], ["Ge", 0.2575, 0.4946, 0.0139], ["Si", 0.473, 0.3101, 0.9942], ["Ge", 0.7696, 0.9808, 0.0082], ["Si", 0.5173, 0.7301, 0.0069], ["Ge", 0.717, 0.5152, 0.0009], ["O", 0.8659, 0.9319, 0.7813], ["B", 0.3829, 0.693, 0.4846], ["O", 0.0714, 0.8523, 0.5752], ["O", 0.8252, 0.0142, 0.59], ["B", 0.9488, 0.5053, 0.7829], ["B", 0.918, 0.8229, 0.8534], ["O", 0.242, 0.9993, 0.9443], ["O", 0.109, 0.1705, 0.7491], ["B", 0.7922, 0.0002, 0.8607], ["O", 0.9755, 0.1257, 0.6258], ["O", 0.9712, 0.96, 0.4597], ["O", 0.1582, 0.5966, 0.9871], ["O", 0.4375, 0.7734, 0.7983], ["O", 0.7194, 0.9909, 0.9526], ["B", 0.1102, 0.7369, 0.5781], ["O", 0.3641, 0.6098, 0.5944], ["O", 0.1526, 0.3538, 0.6395], ["B", 0.638, 0.8892, 0.7334], ["O", 0.5941, 0.8398, 0.9221], ["O", 0.204, 0.6934, 0.556], ["O", 0.8029, 0.7989, 0.9345], ["O", 0.0838, 0.1349, 0.4147], ["B", 0.4905, 0.3559, 0.6491], ["B", 0.6502, 0.3593, 0.9344], ["B", 0.1359, 0.4125, 0.5523], ["O", 0.7202, 0.9877, 0.8287], ["B", 0.7563, 0.5274, 0.6069], ["O", 0.8241, 0.7505, 0.8436], ["B", 0.1089, 0.4773, 0.7346], ["O", 0.323, 0.7986, 0.626], ["O", 0.6242, 0.3072, 0.5562], ["B", 0.5572, 0.5761, 0.6389], ["O", 0.743, 0.5555, 0.8384], ["B", 0.4757, 0.7442, 0.7261], ["B", 0.8816, 0.0293, 0.4765], ["O", 0.1666, 0.9071, 0.8859], ["B", 0.2983, 0.2661, 0.4895], ["O", 0.2659, 0.9878, 0.6478], ["O", 0.0309, 0.7795, 0.8508], ["O", 0.5497, 0.5952, 0.8157], ["O", 0.6196, 0.0142, 0.606], ["O", 0.1136, 0.3054, 0.5707], ["O", 0.4838, 0.6717, 0.6467], ["B", 0.2863, 0.2361, 0.8039], ["B", 0.321, 0.8856, 0.7399], ["B", 0.0932, 0.1663, 0.7088], ["O", 0.2393, 0.2926, 0.455], ["O", 0.7338, 0.1992, 0.6051], ["O", 0.4151, 0.9693, 0.5971], ["O", 0.9029, 0.1484, 0.4811], ["O", 0.6744, 0.327, 0.8957], ["O", 0.619, 0.109, 0.4287], ["O", 0.7255, 0.4377, 0.954], ["B", 0.7014, 0.3057, 0.5881], ["O", 0.3568, 0.3958, 0.9854], ["O", 0.8192, 0.1753, 0.9502], ["B", 0.7844, 0.3117, 0.877], ["O", 0.798, 0.2855, 0.838], ["O", 0.4576, 0.2518, 0.6448], ["O", 0.8879, 0.3165, 0.9007], ["B", 0.3377, 0.9208, 0.6237], ["B", 0.5288, 0.7458, 0.895], ["O", 0.9592, 0.1896, 0.8021], ["O", 0.8945, 0.9366, 0.8682], ["O", 0.1428, 0.4703, 0.6958], ["O", 0.6599, 0.8734, 0.7735], ["O", 0.7776, 0.9736, 0.4875], ["O", 0.0601, 0.6611, 0.6059], ["B", 0.8477, 0.2586, 0.4826], ["B", 0.9232, 0.8893, 0.7477], ["O", 0.1678, 0.209, 0.8141], ["O", 0.4605, 0.4408, 0.4496], ["B", 0.3902, 0.698, 0.6216], ["O", 0.8949, 0.9314, 0.7108], ["O", 0.3662, 0.1528, 0.7915], ["O", 0.1906, 0.4405, 0.7625], ["O", 0.5703, 0.8119, 0.7124], ["B", 0.509, 0.8764, 0.4872], ["B", 0.2221, 0.8987, 0.9217], ["O", 0.6171, 0.6159, 0.427], ["O", 0.0089, 0.805, 0.7526], ["O", 0.3024, 0.7414, 0.459], ["B", 0.1286, 0.7976, 0.759], ["O", 0.1891, 0.1417, 0.6857], ["B", 0.5935, 0.1909, 0.545], ["B", 0.1583, 0.2761, 0.6081], ["B", 0.9379, 0.0618, 0.5927], ["B", 0.51, 0.0413, 0.5893], ["O", 0.9768, 0.3082, 0.9648], ["O", 0.763, 0.2944, 0.456], ["O", 0.6595, 0.5955, 0.6185], ["O", 0.9793, 0.186, 0.694], ["O", 0.3934, 0.9783, 0.7519], ["O", 0.2346, 0.7494, 0.8424], ["O", 0.253, 0.7867, 0.9359], ["B", 0.095, 0.4428, 0.6595], ["O", 0.2124, 0.1671, 0.6138], ["O", 0.612, 0.6572, 0.8819], ["O", 0.1953, 0.9757, 0.5324], ["B", 0.9009, 0.291, 0.8145], ["B", 0.9713, 0.5827, 0.6163], ["B", 0.8298, 0.6349, 0.8281], ["O", 0.8598, 0.5901, 0.5996], ["O", 0.4994, 0.1327, 0.5619], ["B", 0.1455, 0.8132, 0.8601], ["B", 0.3701, 0.7564, 0.9439], ["O", 0.4697, 0.7671, 0.5005], ["O", 0.2268, 0.4797, 0.568], ["O", 0.7561, 0.0814, 0.8896], ["B", 0.0771, 0.1905, 0.7876], ["O", 0.4758, 0.9248, 0.4508], ["O", 0.2003, 0.8925, 0.7493], ["B", 0.2248, 0.6668, 0.8114], ["O", 0.498, 0.6427, 0.7488], ["B", 0.7667, 0.0857, 0.9291], ["O", 0.5536, 0.3027, 0.9535], ["B", 0.7496, 0.9312, 0.7938], ["B", 0.496, 0.6679, 0.789], ["B", 0.439, 0.8521, 0.8302], ["O", 0.6727, 0.1339, 0.5194], ["O", 0.8978, 0.3384, 0.5094], ["O", 0.3987, 0.9682, 0.8234], ["O", 0.0767, 0.4532, 0.519], ["O", 0.7513, 0.4062, 0.604], ["B", 0.6297, 0.6048, 0.8466], ["O", 0.8131, 0.0818, 0.6694], ["B", 0.7245, 0.0761, 0.6018], ["B", 0.7001, 0.8663, 0.9339], ["O", 0.3229, 0.3529, 0.8084], ["B", 0.9235, 0.1325, 0.6625], ["O", 0.2861, 0.1585, 0.5094], ["O", 0.8921, 0.8836, 0.9934], ["O", 0.5289, 0.4648, 0.6553], ["B", 0.2238, 0.1036, 0.6485], ["O", 0.9444, 0.4, 0.8034], ["O", 0.1208, 0.1345, 0.993], ["O", 0.2707, 0.5549, 0.8177], ["B", 0.6761, 0.0175, 0.5056], ["O", 0.4785, 0.8259, 0.8664], ["O", 0.6867, 0.9867, 0.7145], ["O", 0.5833, 0.9397, 0.5118], ["O", 0.4168, 0.7993, 0.98], ["O", 0.9776, 0.4487, 0.4561], ["B", 0.2598, 0.451, 0.7957], ["O", 0.3789, 0.5744, 0.4982], ["O", 0.6159, 0.6373, 0.9886], ["O", 0.1295, 0.6059, 0.4268], ["B", 0.2642, 0.5946, 0.5711], ["B", 0.9847, 0.4141, 0.4955], ["O", 0.3636, 0.3595, 0.506], ["O", 0.4375, 0.69, 0.9198], ["B", 0.0976, 0.9583, 0.5561], ["B", 0.8961, 0.811, 0.9603], ["O", 0.0181, 0.0499, 0.5622], ["O", 0.1728, 0.6945, 0.7759], ["O", 0.207, 0.0115, 0.4637], ["B", 0.2275, 0.0519, 0.5022], ["O", 0.9938, 0.4979, 0.6448], ["B", 0.7974, 0.0004, 0.6991], ["O", 0.9964, 0.7414, 0.9557], ["O", 0.9949, 0.5103, 0.7452], ["B", 0.8949, 0.2699, 0.9374], ["B", 0.3832, 0.0317, 0.789], ["O", 0.9151, 0.6102, 0.8004], ["B", 0.3992, 0.4603, 0.4847], ["O", 0.3616, 0.7863, 0.7199]]}, "structure_after_r2scan": {"lattice_angstrom": [[11.106, 0.0, 0.0], [0.0, 11.106, 0.0], [0.0, 0.0, 33.527]], "sites_fractional": [["Si", 0.0907, 0.0001, 0.4293], ["Ge", 0.2107, 0.2354, 0.4054], ["Si", 0.0226, 0.522, 0.4123], ["Ge", 0.2427, 0.7166, 0.4097], ["Si", 0.529, 0.0085, 0.4129], ["Ge", 0.7225, 0.2315, 0.4111], ["Si", 0.5252, 0.5109, 0.4124], ["Ge", 0.7296, 0.7361, 0.4284], ["Si", 0.114, 0.3845, 0.3678], ["Ge", 0.3782, 0.1195, 0.3761], ["Si", 0.1299, 0.8696, 0.3749], ["Ge", 0.3898, 0.6157, 0.3695], ["Si", 0.6202, 0.3736, 0.3693], ["Ge", 0.8733, 0.1344, 0.3695], ["Si", 0.6295, 0.8646, 0.3741], ["Ge", 0.8698, 0.6345, 0.3781], ["Si", 0.0015, 0.2524, 0.3291], ["Ge", 0.2493, 0.998, 0.3323], ["Si", 0.9984, 0.7481, 0.3335], ["Ge", 0.2498, 0.5008, 0.3295], ["Si", 0.4968, 0.2457, 0.3315], ["Ge", 0.7467, 0.9937, 0.332], ["Si", 0.5056, 0.7531, 0.3307], ["Ge", 0.7537, 0.5037, 0.3324], ["Si", 0.1223, 0.125, 0.2899], ["Ge", 0.3778, 0.375, 0.2899], ["Si", 0.1223, 0.625, 0.2899], ["Ge", 0.3778, 0.875, 0.2899], ["Si", 0.6223, 0.125, 0.2899], ["Ge", 0.8778, 0.375, 0.2899], ["Si", 0.6223, 0.625, 0.2899], ["Ge", 0.8778, 0.875, 0.2899], ["Si", 0.0027, 0.0, 0.2484], ["Ge", 0.2472, 0.25, 0.2484], ["Si", 0.0027, 0.5, 0.2484], ["Ge", 0.2472, 0.75, 0.2484], ["Si", 0.5027, 0.0, 0.2484], ["Ge", 0.7472, 0.25, 0.2484], ["Si", 0.5027, 0.5, 0.2484], ["Ge", 0.7472, 0.75, 0.2484], ["Si", 0.1223, 0.375, 0.207], ["Ge", 0.3778, 0.125, 0.207], ["Si", 0.1223, 0.875, 0.207], ["Ge", 0.3778, 0.625, 0.207], ["Si", 0.6223, 0.375, 0.207], ["Ge", 0.8778, 0.125, 0.207], ["Si", 0.6223, 0.875, 0.207], ["Ge", 0.8778, 0.625, 0.207], ["Si", 0.0027, 0.25, 0.1656], ["Ge", 0.2472, 0.0, 0.1656], ["Si", 0.0027, 0.75, 0.1656], ["Ge", 0.2472, 0.5, 0.1656], ["Si", 0.5027, 0.25, 0.1656], ["Ge", 0.7472, 0.0, 0.1656], ["Si", 0.5027, 0.75, 0.1656], ["Ge", 0.7472, 0.5, 0.1656], ["Si", 0.1223, 0.125, 0.1242], ["Ge", 0.3778, 0.375, 0.1242], ["Si", 0.1223, 0.625, 0.1242], ["Ge", 0.3778, 0.875, 0.1242], ["Si", 0.6223, 0.125, 0.1242], ["Ge", 0.8778, 0.375, 0.1242], ["Si", 0.6223, 0.625, 0.1242], ["Ge", 0.8778, 0.875, 0.1242], ["Si", 0.0032, 0.995, 0.0813], ["Ge", 0.2554, 0.2415, 0.0825], ["Si", 0.999, 0.4985, 0.0835], ["Ge", 0.2466, 0.7542, 0.0839], ["Si", 0.501, 0.0061, 0.0806], ["Ge", 0.7434, 0.2513, 0.0823], ["Si", 0.5023, 0.5004, 0.0873], ["Ge", 0.7549, 0.744, 0.0813], ["Si", 0.1201, 0.3672, 0.0468], ["Ge", 0.3867, 0.1336, 0.0328], ["Si", 0.1239, 0.865, 0.0379], ["Ge", 0.3854, 0.6281, 0.0486], ["Si", 0.6098, 0.3805, 0.0442], ["Ge", 0.8793, 0.1315, 0.0416], ["Si", 0.6192, 0.8702, 0.0431], ["Ge", 0.8872, 0.6172, 0.0363], ["Si", 0.0248, 0.2358, 0.0028], ["Ge", 0.2283, 0.0176, 0.9983], ["Si", 0.0566, 0.6975, 0.9976], ["Ge", 0.2558, 0.4945, 0.0138], ["Si", 0.4713, 0.3114, 0.9957], ["Ge", 0.7693, 0.9767, 0.0063], ["Si", 0.5144, 0.7293, 0.0048], ["Ge", 0.7136, 0.5169, 0.0017], ["O", 0.8274, 0.987, 0.7724], ["B", 0.3806, 0.7051, 0.4823], ["O", 0.0672, 0.8985, 0.5821], ["O", 0.8062, 0.1023, 0.5859], ["B", 0.9447, 0.5177, 0.7853], ["B", 0.8796, 0.8456, 0.8466], ["O", 0.251, 0.9877, 0.9472], ["O", 0.1087, 0.2207, 0.7464], ["B", 0.7509, 0.0261, 0.8566], ["O", 0.9816, 0.1523, 0.6228], ["O", 0.9686, 0.959, 0.4524], ["O", 0.1583, 0.5979, 0.9868], ["O", 0.4028, 0.8273, 0.7962], ["O", 0.7178, 0.9873, 0.9498], ["B", 0.1073, 0.7832, 0.5852], ["O", 0.3578, 0.6494, 0.5919], ["O", 0.115, 0.3908, 0.6319], ["B", 0.5931, 0.9581, 0.7239], ["O", 0.6016, 0.8457, 0.9127], ["O", 0.1867, 0.7336, 0.5589], ["O", 0.8046, 0.7965, 0.9311], ["O", 0.081, 0.1311, 0.4069], ["B", 0.4866, 0.4254, 0.6448], ["B", 0.6429, 0.3628, 0.9356], ["B", 0.1377, 0.4439, 0.5478], ["O", 0.6846, 0.0305, 0.8229], ["B", 0.7732, 0.5693, 0.6085], ["O", 0.7983, 0.785, 0.8241], ["B", 0.1217, 0.4777, 0.7376], ["O", 0.3277, 0.8414, 0.6218], ["O", 0.6651, 0.3157, 0.5486], ["B", 0.5788, 0.6367, 0.6362], ["O", 0.707, 0.5983, 0.8107], ["B", 0.4188, 0.8253, 0.7227], ["B", 0.8845, 0.029, 0.4717], ["O", 0.1185, 0.9111, 0.8978], ["B", 0.2841, 0.2759, 0.4877], ["O", 0.2717, 0.029, 0.6463], ["O", 0.9894, 0.7987, 0.8539], ["O", 0.5023, 0.6352, 0.8029], ["O", 0.6201, 0.088, 0.6202], ["O", 0.1272, 0.3327, 0.5647], ["O", 0.5123, 0.7366, 0.6293], ["B", 0.2579, 0.2924, 0.8129], ["B", 0.2653, 0.9563, 0.7481], ["B", 0.0898, 0.1994, 0.707], ["O", 0.2178, 0.2971, 0.454], ["O", 0.7279, 0.2801, 0.6162], ["O", 0.4322, 0.0122, 0.5994], ["O", 0.9065, 0.1483, 0.4739], ["O", 0.6627, 0.3389, 0.8959], ["O", 0.6237, 0.1129, 0.4272], ["O", 0.7209, 0.4391, 0.9548], ["B", 0.7063, 0.3547, 0.5848], ["O", 0.3568, 0.3977, 0.9853], ["O", 0.8072, 0.1756, 0.9487], ["B", 0.7711, 0.3186, 0.8777], ["O", 0.7835, 0.2929, 0.8383], ["O", 0.4501, 0.3232, 0.6394], ["O", 0.876, 0.318, 0.9005], ["B", 0.3473, 0.9637, 0.6229], ["B", 0.5246, 0.7583, 0.887], ["O", 0.9368, 0.2385, 0.7911], ["O", 0.8495, 0.9553, 0.8627], ["O", 0.1409, 0.4416, 0.6991], ["O", 0.6179, 0.9436, 0.7636], ["O", 0.7851, 0.9719, 0.4858], ["O", 0.0675, 0.7144, 0.6165], ["B", 0.8582, 0.2605, 0.4793], ["B", 0.8831, 0.9323, 0.7406], ["O", 0.1348, 0.2702, 0.813], ["O", 0.4506, 0.4402, 0.4471], ["B", 0.3986, 0.745, 0.6136], ["O", 0.8541, 0.9619, 0.7021], ["O", 0.3402, 0.2044, 0.8099], ["O", 0.2202, 0.4967, 0.7603], ["O", 0.5078, 0.893, 0.7054], ["B", 0.5112, 0.8853, 0.4875], ["B", 0.2126, 0.8947, 0.9239], ["O", 0.6149, 0.6113, 0.4287], ["O", 0.9674, 0.847, 0.7474], ["O", 0.3012, 0.7569, 0.4567], ["B", 0.0823, 0.8466, 0.761], ["O", 0.185, 0.1801, 0.6833], ["B", 0.6231, 0.2029, 0.5404], ["B", 0.1555, 0.3107, 0.6043], ["B", 0.9266, 0.1102, 0.5878], ["B", 0.5266, 0.0876, 0.5943], ["O", 0.969, 0.3048, 0.9639], ["O", 0.7696, 0.3045, 0.4552], ["O", 0.7, 0.6412, 0.6312], ["O", 0.9719, 0.1921, 0.6934], ["O", 0.3362, 0.0467, 0.7622], ["O", 0.1935, 0.8069, 0.8413], ["O", 0.2629, 0.7831, 0.9259], ["B", 0.0886, 0.463, 0.6632], ["O", 0.2185, 0.2086, 0.6127], ["O", 0.6033, 0.6818, 0.865], ["O", 0.1759, 0.9943, 0.5293], ["B", 0.8811, 0.3216, 0.8149], ["B", 0.9881, 0.6259, 0.6257], ["B", 0.8054, 0.6693, 0.8088], ["O", 0.8893, 0.6055, 0.6027], ["O", 0.5286, 0.1535, 0.5598], ["B", 0.1007, 0.8399, 0.8651], ["B", 0.3775, 0.7537, 0.9374], ["O", 0.4659, 0.7771, 0.5001], ["O", 0.2171, 0.5204, 0.5655], ["O", 0.7192, 0.0971, 0.8886], ["B", 0.0584, 0.2422, 0.7827], ["O", 0.4772, 0.9368, 0.4516], ["O", 0.1461, 0.9521, 0.7594], ["B", 0.1875, 0.721, 0.8114], ["O", 0.4474, 0.7165, 0.74], ["B", 0.7486, 0.09, 0.9273], ["O", 0.5504, 0.3004, 0.9546], ["B", 0.7118, 0.9868, 0.7859], ["B", 0.4517, 0.7233, 0.781], ["B", 0.4105, 0.8894, 0.832], ["O", 0.6821, 0.1403, 0.5111], ["O", 0.9183, 0.3342, 0.5056], ["O", 0.3721, 0.008, 0.8317], ["O", 0.0781, 0.4766, 0.5138], ["O", 0.7266, 0.4749, 0.5883], ["B", 0.6007, 0.6398, 0.8279], ["O", 0.8028, 0.1205, 0.6593], ["B", 0.7271, 0.152, 0.6157], ["B", 0.7033, 0.8657, 0.9291], ["O", 0.2937, 0.4088, 0.8192], ["B", 0.9249, 0.1571, 0.6583], ["O", 0.2823, 0.1664, 0.5065], ["O", 0.8893, 0.8791, 0.9911], ["O", 0.5234, 0.5345, 0.6513], ["B", 0.2261, 0.1427, 0.6469], ["O", 0.915, 0.4398, 0.8152], ["O", 0.1168, 0.1328, 0.9893], ["O", 0.2384, 0.6127, 0.8201], ["B", 0.6838, 0.0202, 0.5029], ["O", 0.4536, 0.8442, 0.8654], ["O", 0.6538, 0.0429, 0.7017], ["O", 0.5917, 0.9429, 0.5112], ["O", 0.4165, 0.7906, 0.975], ["O", 0.9741, 0.4573, 0.4522], ["B", 0.2494, 0.5065, 0.7998], ["O", 0.3753, 0.5853, 0.4934], ["O", 0.6158, 0.639, 0.9869], ["O", 0.1317, 0.6108, 0.4247], ["B", 0.2523, 0.6349, 0.5711], ["B", 0.991, 0.4229, 0.4912], ["O", 0.345, 0.3731, 0.5034], ["O", 0.4515, 0.6898, 0.9142], ["B", 0.0843, 0.9917, 0.556], ["B", 0.8957, 0.8068, 0.958], ["O", 0.9994, 0.0805, 0.5566], ["O", 0.1315, 0.7431, 0.776], ["O", 0.2018, 0.0216, 0.4603], ["B", 0.2183, 0.0634, 0.4989], ["O", 0.0105, 0.5567, 0.6588], ["B", 0.767, 0.0398, 0.6892], ["O", 0.9956, 0.736, 0.9547], ["O", 0.0078, 0.4824, 0.7526], ["B", 0.884, 0.2698, 0.937], ["B", 0.3469, 0.0844, 0.8012], ["O", 0.906, 0.6331, 0.7889], ["B", 0.3885, 0.469, 0.4815], ["O", 0.3041, 0.8687, 0.7225]]}, "definitions": "The barrier for holes is the channel's valence edge less the insulator's, and that for electrons is the insulator's conduction edge less the channel's. By our own rule, the glass's valence edge passes over one filled level for every 20 anions, which in oxides usually puts it 0.2 to 0.7 eV under the highest, and with nitrogen can put it further. Its conduction edge passes over up to as many empty levels that are spread over fewer than ten atoms.", "run_times": ["r²SCAN and HSE06 on the channel's crystal in our DFT code (8 atoms): 40 s on 16 vCPUs (AMD EPYC).", "melt, quench and vibrations of the glass with PET-MAD, 6 runs (130 atoms): 1,594 to 1,760 s each on 4 vCPUs (Intel Xeon).", "r²SCAN relaxation of the glass in our DFT code, 6 runs (130 atoms): 505 to 1,236 s each on 16 vCPUs (AMD EPYC, Intel Xeon).", "levels of the glass in our DFT code, once with HSE06 and twice with dielectric-dependent PBE0, 6 runs (130 atoms): 222 to 370 s each on 16 vCPUs (AMD EPYC, Intel Xeon).", "melt and quench of the insulator on the channel with PET-MAD, 10 runs (254 atoms): 621 to 2,424 s each on 16 vCPUs (AMD EPYC, Intel Xeon).", "r²SCAN relaxation of the stack in our DFT code, 10 runs (254 atoms): 143 to 361 s each on 16 vCPUs (AMD EPYC, Intel Xeon)."]}